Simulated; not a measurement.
{"series": "Guests in place of Co at the Σ5 (210) twin boundary of CoSi (B20)", "what_changes": "the guest", "about": "These values are gathered from the members' own records, and the series may have further members that aren't given here. A pair of members is compared in the methods that have both. The methods disagree on it if two put it in opposite orders, each by more than any stated margin, and it's otherwise too close to tell if one is within that margin. Signs are counted likewise. A percentage is null where the mean size is within the margin. Agreement between methods doesn't show that they're right.", "quantities": [{"quantity": "segregation energy, in eV: the guest's lowest form at the boundary less its lowest in the bulk, so negative where it's bound", "methods_and_checks": [{"for": ["Al in place of Co", "Si in place of Co", "P in place of Co", "S in place of Co", "Cl in place of Co"], "about": "A guest is kept to its named sort of site, in the bulk too, though it may prefer another. In our tests on 6 cases in conducting compounds, twice the area moved the lowest segregation energy by 0.03 eV on average (3% of the mean size, and at most 0.05 eV), and the change in the work of separation by 0.02 eV on average (2% of the mean size, and at most 0.03 eV). Harder searches on other potentials found a form over 0.05 eV lower, in the bulk or at the boundary, in 1 of 20 random cases, and on the faces in 1 of 20. The wider cells were of NiAl, RuAl and TiN, the searches were in those, ZrN and TaN, and neither had a silicide or an antisite. The perfect crystal's energy, from which a segregation energy counts, is corrected to a cell of 432 sites, by r²SCAN's change there, in every method. Too few measurements could be compared to pass or fail our segregation energies in conducting compounds. Against the only one, a loosely measured free energy in NiAl, r²SCAN bound the guest too strongly, by 438% of the measured size."}, {"for": ["Mn in place of Co", "Cu in place of Co"], "about": "A guest is kept to its named sort of site, in the bulk too, though it may prefer another. In our tests on 6 cases in conducting compounds, twice the area moved the lowest segregation energy by 0.03 eV on average (3% of the mean size, and at most 0.05 eV), and the change in the work of separation by 0.02 eV on average (2% of the mean size, and at most 0.03 eV). Harder searches on other potentials found a form over 0.05 eV lower, in the bulk or at the boundary, in 1 of 20 random cases, and on the faces in 1 of 20. The wider cells were of NiAl, RuAl and TiN, the searches were in those, ZrN and TaN, and neither had a silicide or an antisite. Too few measurements could be compared to pass or fail our segregation energies in conducting compounds. Against the only one, a loosely measured free energy in NiAl, r²SCAN bound the guest too strongly, by 438% of the measured size."}]}, {"quantity": "change in the ideal work of separation, in eV for each guest, when the boundary is parted into two free faces, with the guest in its lowest form on or just under either face", "methods_and_checks": ["A guest is kept to its named sort of site, in the bulk too, though it may prefer another. In our tests on 6 cases in conducting compounds, twice the area moved the lowest segregation energy by 0.03 eV on average (3% of the mean size, and at most 0.05 eV), and the change in the work of separation by 0.02 eV on average (2% of the mean size, and at most 0.03 eV). Harder searches on other potentials found a form over 0.05 eV lower, in the bulk or at the boundary, in 1 of 20 random cases, and on the faces in 1 of 20. The wider cells were of NiAl, RuAl and TiN, the searches were in those, ZrN and TaN, and neither had a silicide or an antisite. Too few measurements could be compared to pass or fail our changes to cohesion in conducting compounds. r²SCAN had the right sign for 0 of 2 guests that mechanical tests find to strengthen NiAl's boundaries, or for 2 of 2 with the guest left where the cut finds it. No other compound was checked."], "members": [{"member": "Al in place of Co"}, {"member": "Si in place of Co"}, {"member": "S in place of Co"}, {"member": "Cl in place of Co"}, {"member": "Mn in place of Co"}, {"member": "Cu in place of Co"}]}]}